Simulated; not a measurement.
{"formula": "ZnGeN2", "space_group": "Pna2_1", "property": "relaxed structure and formation energy", "method": {"name": "r²SCAN", "program": "dft", "known_error": "On compounds other than oxides and halides in our tests, it missed measured formation enthalpies by 0.06 eV per atom and volumes by 1.6% on average. Its competing phases and elements may have used one too. Put on one zero, their energies agreed within 0.13 meV per atom in nine of ten, but about one magnetic run in fifty ended in another state."}, "notes": ["A learned potential took the relaxation's first steps, and DFT finished it. No distortion of lower symmetry was looked for, except any that an order of spins or orbitals brings, so the crystal may be unstable against one.", "The hull is built from a list of measured and predicted phases of these elements, in the same method. Most of those were relaxed by a learned potential and then loosely by DFT, which in a few left the potential's cell as it was.", "A label such as N1 counts that element's sites, in the structure's order.", "The formation energy is relative to hcp Zn, diamond Ge and N₂ molecules.", "The gap in r²SCAN is typically 20 to 30% too narrow, by our tests."], "structure": {"cell": {"a": 5.447, "b": 6.425, "c": 5.188}, "sites": [["Zn", "4a", 0.0837, 0.1246, 0], ["Ge", "4a", 0.0767, 0.6254, 0.0008], ["N", "4a", 0.0661, 0.61, 0.3595], ["N", "4a", 0.0979, 0.1403, 0.3929]], "relaxed_in": "r²SCAN", "before_relaxation": {"source": "a measured one from the Crystallography Open Database", "space_group": "Pna2_1", "cell": {"a": 5.454, "b": 6.441, "c": 5.194}, "sites": [["Zn", "4a", 0.083, 0.12, 0], ["Ge", "4a", 0.083, 0.625, 0], ["N", "4a", 0.07, 0.615, 0.365], ["N", "4a", 0.095, 0.14, 0.385]]}}, "values": {"formation_energy_eV_per_atom": -0.336, "energy_above_hull_meV_per_atom": 0, "cohesive_energy_eV_per_atom": 4.07, "band_gap_eV": 2.3, "gap_is_direct": true, "least_direct_gap_eV": 2.3, "density_g_per_cm3": 6.07, "volume_Å3_per_atom": 11.35, "magnetic_order": "none", "dimensions_of_bonding": 3, "is_polar": true, "nearest_neighbours_Å": {"Ge–N": 1.85, "Zn–N": 2.03}, "neighbours": {"Zn": "4 N (1 at 2.03, 2 at 2.04 and 1 at 2.05 Å) [ZnN₄ tetrahedron, angles 107 to 114°]", "Ge": "4 N (1 at 1.85, 2 at 1.86 and 1 at 1.87 Å) [GeN₄ tetrahedron]", "N1": "2 Ge at 1.85 and 1.86 Å and 2 Zn at 2.03 and 2.04 Å", "N2": "2 Ge at 1.86 and 1.87 Å and 2 Zn at 2.04 and 2.05 Å"}, "shortest_distances_of_other_pairs_Å": {"Zn–Ge": 3.13, "Ge–Ge": 3.16, "Zn–Zn": 3.16}, "lowest_mixture_of_other_formulas": [{"formula": "Ge3N4", "space_group": "P6_3/m", "share_of_atoms": 0.583, "formation_energy_eV_per_atom": -0.164, "structure_is_from": "the Materials Project"}, {"formula": "Zn3N2", "space_group": "Ia-3", "share_of_atoms": 0.417, "formation_energy_eV_per_atom": -0.029, "structure_is_from": "the Materials Project"}], "energy_above_that_mixture_meV_per_atom": -229}, "measured": ["Measured at an unlisted temperature: a = 5.454 Å, b = 6.441 Å and c = 5.194 Å (Wintenberger et al., Materials Research Bulletin 8, 1049, 1973; COD 1528213). The relaxed volume is 0.5% smaller. In the measured cell, the relaxed fractional coordinates put every atom within 0.06 Å of its measured place.", "The measured band gap is 3.4 eV, at 4 K, by photoluminescence, taken here to be of the form with space group Pna2_1 (quoted by Punya et al., Physical Review B, 2011).", "A measured gap includes the effects of vibrations and of spin–orbit coupling, which usually narrow it, and an optical one is lower again by the exciton's binding. Where the gap is indirect, a value that isn't said to be direct or indirect may be the lowest direct gap.", "Measured: band gap 3.2 eV.", "Measured: band gap 3.2 eV (powder, diffuse reflectance at room temperature).", "Measured: band gap 3.42 eV (powder).", "Measured: band gap 3.4 eV (beta-NaFeO2-type orthorhombic, powder, UV-vis diffuse reflectance).", "Measured: band gap 3.3 eV (approximate value).", "Measured: volume 11.40 Å³/atom (diffraction)."], "notes_on_the_results": {"notes": ["Through its 4 N, Zn shares corners with 4 Zn (Zn–N–Zn 102°) and 8 Ge. Through its 4 N, Ge shares corners with 8 Zn and 4 Ge (Ge–N–Ge 116 to 117°).", "Learned potentials relaxed some other structures of this formula and put them higher, and DFT didn't calculate them. The nearest are in space groups P2_1/c and P3m1, and are estimated to lie about 85 and 210 meV per atom higher.", "The relaxed crystal is itself among the listed phases, one from the Materials Project, and the Materials Project or the COD lists a sample in its space group.", "No moments survive from a start with parallel spins.", "The band gap is direct, at Γ."]}, "run_times": {"relaxation_and_ground_state": ["r²SCAN single point, 2 runs (16 atoms): 11 s (54 k-points, spin-polarised) and 20 s (200 k-points) on 4 vCPUs.", "r²SCAN relaxation (16 atoms, 54 k-points, 4 steps): 25 s on 4 vCPUs (Intel Xeon Platinum 8488C).", "r²SCAN single point with band energies (16 atoms, 54 k-points, bands at 93 k-points): 23 s on 16 vCPUs (Intel Xeon).", "r²SCAN single point with band energies (16 atoms, 54 k-points, bands at 4 k-points): 7 s on 4 vCPUs (AMD EPYC).", "Together these used 10 vCPU-minutes."]}}